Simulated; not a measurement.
{"formula": "Ba3P3O10Br", "space_group": "P2_12_12_1", "property": "orbital make-up of the electronic states", "method": {"name": "r²SCAN, with Löwdin's projections of the states", "program": "our DFT code", "known_error": "In our tests on 61 crystals, our DFT code and VASP agreed within 0.05 eV on a centre and 1 point on a share nine times in ten, but another choice of orbitals often changes a share by 10 to 60% of itself, and typically moves a centre by 0.1 eV, or by 0.3 for an early metal's d and 0.7 for a metal's p."}, "notes": ["Our DFT code projects the states on free atoms' orbitals, made orthogonal by Löwdin's method, and our own script averages over energy, so counts and shares are approximate.", "A shell's centre is the mean energy of the middle 80% of its filled states, over all its element's atoms, and its marks are the means around their 10% and 90% points. Its count includes its share of the bonds, so a formally empty shell has one too.", "Energies are from the valence-band top, and states are counted down to −12 eV, or −17 for Ba 5p. A shell may have gaps between its marks, so its centre is a mean and needn't be a level. Weight in a distant band can pull a mark far out, and the centre too.", "The shares of the highest filled and the lowest empty state are means over any states that are degenerate with them. Those within 0.3 eV can differ, since a flatter band nearby can outweigh that state.", "The empty d shell of Ba is projected on for the shares, and not for the counts.", "The d shell of Ba is wide enough to take in part of the neighbours' states, so its weight in the filled states can be too high.", "These states are calculated without spin–orbit coupling, which would split Ba 5p and Br 4p.", "The remaining notes are on the crystal's structure and ground state.", "The gap in r²SCAN is typically 20 to 30% too narrow, by our tests."], "caution": "Some of these results are doubtful; see the notes after them.", "values": {"filled_shells": {"Ba 5p": {"electrons_per_atom": 6.0, "centre_eV": -10.18, "lower_mark_eV": -10.3, "upper_mark_eV": -9.2}, "P 3p": {"electrons_per_atom": 1.1, "centre_eV": -5.25, "lower_mark_eV": -10.0, "upper_mark_eV": -2.3}, "O 2p": {"electrons_per_atom": 5.1, "centre_eV": -2.65, "lower_mark_eV": -6.6, "upper_mark_eV": -0.5}, "Br 4p": {"electrons_per_atom": 5.8, "centre_eV": -0.46, "lower_mark_eV": -1.2, "upper_mark_eV": -0.1}}, "shares_within_0.3_eV_of_the_valence_band_top_percent": {"O 2p": 60, "Br 4p": 36, "Ba 5d": 2, "the rest": 2}, "shares_within_0.3_eV_of_the_conduction_band_bottom_percent": {"Ba 5d": 16, "O 2p": 2, "Br 4p": 1, "P 3p": 1, "the rest": 80}, "shares_of_the_highest_filled_state_percent": {"O 2p": 56, "Br 4p": 40, "Ba 5d": 2, "the rest": 2}, "shares_of_the_lowest_empty_state_percent": {"Ba 5d": 9, "O 2p": 1, "the rest": 89}}, "structure": {"cell": {"a": 7.25, "b": 11.336, "c": 13.963}, "sites": [["Ba", "4a", 0.1211, 0.0053, 0.181], ["Ba", "4a", 0.1174, 0.739, 0.9109], ["Ba", "4a", 0.1415, 0.2573, 0.8858], ["P", "4a", 0.0825, 0.5074, 0.7477], ["P", "4a", 0.1137, 0.9743, 0.4769], ["P", "4a", 0.1814, 0.5153, 0.5371], ["O", "4a", 0.0243, 0.8931, 0.7648], ["O", "4a", 0.0433, 0.1126, 0.7334], ["O", "4a", 0.0745, 0.6113, 0.4879], ["O", "4a", 0.1106, 0.4652, 0.0093], ["O", "4a", 0.1254, 0.3909, 0.5154], ["O", "4a", 0.1585, 0.9512, 0.3734], ["O", "4a", 0.1747, 0.8744, 0.5429], ["O", "4a", 0.1675, 0.0952, 0.5148], ["O", "4a", 0.1854, 0.5415, 0.6478], ["O", "4a", 0.2377, 0.4989, 0.8196], ["Br", "4a", 0.0354, 0.7275, 0.1943]], "relaxed_in": "r²SCAN", "starting_structure": "a measured one from the Crystallography Open Database"}, "ground_state": {"method": "r²SCAN", "program": "our DFT code", "energy_above_hull_meV_per_atom": 0, "magnetic_order": "none"}, "notes_on_the_results": {"notes": ["What a shell has below the lowest energy that is counted, as in the 2s bands of N, O and F, is left out, so its count can be short. That limit may run through a band here, so the marks and centres of P 3p may depend on it.", "The highest energy at which Ba 5p holds most of the states is −9.92 eV, and the next band begins 0.65 eV above that.", "The rest of the states lies in shells that aren't named, such as most elements' outer s, or in no orbital, as between the atoms. At the conduction-band bottom it is so large that the named shells are a poor description. Most metals' empty p shells aren't projected on, so their neighbours' counts and shares take in part of that weight."]}, "run_times": {"this_property": ["Our DFT code, r²SCAN single point with density of states, 2 runs (68 atoms, 36 k-points, 160-point k-mesh for the density of states): 6.4 to 10 min each on 16 vCPUs (AMD EPYC).", "Of these, the runs added for the analysis of the shells (methods run: r²SCAN) used 2.7 vCPU-hours.", "Of these, the runs added for the analysis of the band edges (methods run: r²SCAN) used 1.7 vCPU-hours.", "A calculation may also rest on runs that weren't added for it."]}}